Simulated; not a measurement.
{"formula": "Pb7SnTe8", "space_group": "Fm-3m", "property": "infrared spectrum", "method": {"name": "r²SCAN+rVV10, from the harmonic vibrations at Γ and the Born charges, with the response to a field in r²SCAN", "program": "dft", "known_error": "In our tests of r²SCAN on 200 measured infrared and Raman lines of 41 crystals, half of the frequencies were within 1.6% and nine in ten within 7%, soft ones worst, but no intensity was compared with a measurement."}, "notes": ["By symmetry, the optical modes are A1g + Eg + 2T2g, seen in Raman spectra alone; 7T1u, seen in infrared spectra alone; and A2u + Eu + T1g + 3T2u, seen in neither.", "The lines are at their harmonic, transverse frequencies. Stability away from Γ wasn't calculated. Intensities are areas, averaged over directions and for a mole of the formula as it's written. A relative one has the largest as 100, and is null where symmetry forbids the line. Only the main shares of the kinetic energy are given.", "The remaining notes are on the crystal's structure and ground state.", "Without spin–orbit coupling, the gap in r²SCAN+rVV10 of a compound of Pb, Bi or Po can be far wider than the real one, as it is in PbTe and Bi₂Te₃.", "With spin–orbit coupling a gap in r²SCAN+rVV10 is usually too narrow, so it needn't be nearer the real one than the gap without."], "caution": "Some of these results are doubtful; see the notes after them.", "values": {"infrared_active_lines": 7, "strongest_line_cm-1": 17, "its_intensity_km_per_mol": 6051, "total_intensity_km_per_mol": 10985, "highest_polar_longitudinal_frequency_cm-1": 120, "lines": [{"frequency_cm-1": 17, "symmetry": "T1u", "relative_intensity": 100, "raman_active": false, "kinetic_energy": "Pb 44%, Te 29%, Sn 27%"}, {"frequency_cm-1": 25, "symmetry": "T2u", "relative_intensity": null, "raman_active": false, "kinetic_energy": "Pb 86%"}, {"frequency_cm-1": 29, "symmetry": "T1u", "relative_intensity": 48, "raman_active": false, "kinetic_energy": "Pb 64%, Te 36%"}, {"frequency_cm-1": 36, "symmetry": "T1u", "relative_intensity": 15, "raman_active": false, "kinetic_energy": "Pb 79%, Te 16%"}, {"frequency_cm-1": 56, "symmetry": "T2u", "relative_intensity": null, "raman_active": false, "kinetic_energy": "Pb 100%"}, {"frequency_cm-1": 56, "symmetry": "Eu", "relative_intensity": null, "raman_active": false, "kinetic_energy": "Pb 100%"}, {"frequency_cm-1": 58, "symmetry": "T1u", "relative_intensity": 2, "raman_active": false, "kinetic_energy": "Pb 58%, Sn 30%"}, {"frequency_cm-1": 63, "symmetry": "T1u", "relative_intensity": 14, "raman_active": false, "kinetic_energy": "Te 78%, Pb 19%"}, {"frequency_cm-1": 71, "symmetry": "T2u", "relative_intensity": null, "raman_active": false, "kinetic_energy": "Te 86%"}, {"frequency_cm-1": 79, "symmetry": "T1u", "relative_intensity": 1, "raman_active": false, "kinetic_energy": "Te 90%"}, {"frequency_cm-1": 93, "symmetry": "Eg", "relative_intensity": null, "raman_active": true, "kinetic_energy": "Te 100%"}, {"frequency_cm-1": 93, "symmetry": "A2u", "relative_intensity": null, "raman_active": false, "kinetic_energy": "Pb 100%"}, {"frequency_cm-1": 99, "symmetry": "T1u", "relative_intensity": 0, "raman_active": false, "kinetic_energy": "Pb 69%, Sn 31%"}, {"frequency_cm-1": 100, "symmetry": "T2g", "relative_intensity": null, "raman_active": true, "kinetic_energy": "Te 100%"}, {"frequency_cm-1": 100, "symmetry": "T1g", "relative_intensity": null, "raman_active": false, "kinetic_energy": "Te 100%"}, {"frequency_cm-1": 103, "symmetry": "A1g", "relative_intensity": null, "raman_active": true, "kinetic_energy": "Te 100%"}, {"frequency_cm-1": 111, "symmetry": "T2g", "relative_intensity": null, "raman_active": true, "kinetic_energy": "Te 100%"}]}, "structure": {"cell": {"a": 12.943}, "sites": [["Pb", "4a", 0, 0, 0], ["Pb", "24d", 0, 0.25, 0.25], ["Sn", "4b", 0.5, 0.5, 0.5], ["Te", "8c", 0.25, 0.25, 0.25], ["Te", "24e", 0.2527, 0, 0]], "relaxed_in": "r²SCAN+rVV10", "starting_structure": "an ordered model of a disordered alloy, made by putting other elements into a structure from the Materials Project or the Crystallography Open Database and relaxing it with the learned potential PET-OMat"}, "ground_state": {"method": "r²SCAN+rVV10", "program": "dft", "energy_above_hull_meV_per_atom": 2, "magnetic_order": "none"}, "notes_on_the_results": {"notes": ["The Born charges, as means over directions and each element's atoms, are 5.90 for Pb, 6.38 for Sn and −5.96 for Te. A flat surface's strongest phonon polariton, at which the permittivity is −1, lies at 118 cm⁻¹.", "The polar mode at 17 cm⁻¹ is so soft that a small error in the forces would move it far.", "The lowest vibration at Γ, at 17 cm⁻¹, is too near zero to tell whether the crystal would distort.", "Spin–orbit coupling closes the gap in r²SCAN+rVV10, so these values, which leave it out, may be far off."]}, "run_times": {"this_property": ["r²SCAN+rVV10 finite-difference Γ-point phonons with their ground state, 2 runs (16 atoms): 50 s (4×4×4 k-mesh) and 4.8 min (7×7×7 k-mesh) on 16 vCPUs (AMD EPYC).", "r²SCAN DFPT permittivity and Born charges with their ground state (16 atoms, 4×4×4 k-mesh, 7×7×7 k-mesh for the density and further k-points of its own for the field's response): 75 s on 16 vCPUs (AMD EPYC).", "Together these used 1.8 vCPU-hours."]}}